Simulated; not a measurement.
{"material": "amorphous Si₅₈H₄₂ at 2.048 g/cm³", "nominal_atomic_percent": {"H": 42.0, "Si": 58.0}, "how_its_cells_were_made": "Learned potentials (NEPs) cooled 6 melts of about 143 atoms (starting temperature 1900 to 2100 K) at 4.2 to 280 K/ps, at the stated density. Of several coolings of each, the amorphous one of lowest energy was annealed by the learned potential PET-MAD. The amorphous ones were 6 from NEP89. VASP, in r²SCAN+rVV10 without spin, then relaxed each glass's atoms at 0 K. Springs hindered gas molecules from forming while it was hot. The density is an input. So fast a quench leaves far more dangling bonds than a real film has, and the composition may really crystallise or unmix.", "cells": 6, "density": {"method": "It's an input.", "g_per_cm3": 2.05}, "pressure": {"method": "The static pressure at that density, in r²SCAN+rVV10 by our DFT code.", "known_error": "It was within 1.5 GPa of VASP's in 19 films. It depends on the quench, and isn't a prediction of a deposited film's stress.", "gpa": 5.5}, "thermal_conductivity": {"method": "Calculated by the harmonic theory of Allen and Feldman, in r²SCAN+rVV10 without spin, by our plane-wave PAW DFT code. That relaxed each cell's atoms again at its volume, to 0.003 eV/Å, and found its force constants by perturbation theory, at 500 eV and the k-point (¼, ¼, ¼). They were interpolated to 4×4×4 wavevectors, with the long-ranged forces of the Born charges. Those forces are left out in cells 3 and 4, where the filled and empty levels at that k-point, which may be a defect's, lie within 0.5 eV, and the levels there are smeared by 0.05 eV. A mode's diffusivity sums its couplings to the others by the heat flux, and we gave that sum's delta function a Gaussian's standard deviation of 1.1 meV, which is four spacings of the lower half of the modes. The modes have Bose–Einstein statistics, and the structure is frozen at every temperature. Anharmonicity, the long free paths of sound waves, any electrons' heat and a film's interfaces are left out.", "known_error": "It failed its check, and can read far too low. For 17 films of silicon nitride, silicon and carbon at room temperature, it gave a median 0.7 of the measured value, and 0.4 to 1.0 for eight in ten. It told them apart no better than one constant does. Hydrogenated silicon came out at a third of the measured value, and a bulk diamond-like carbon at under a tenth. Three carbon films read 0.8 to 1.5 at room temperature, and 0.4 to 0.9 at 100 K.", "numerical_tests": "In tests on ten networks' cells, more k-points moved the value at 300 K by 1% or less, and the Born charges' forces by up to 3%. Twice the atoms raised silicon's by 11%. VASP's force constants, with our own sum, agreed within about 1% in one cell.", "cautions": ["Some of these results are doubtful; see the notes after them."], "at_300_k_w_per_m_k": 0.53, "its_standard_error_over_the_cells": 0.004, "by_cell_at_300_k_w_per_m_k": {"1": 0.53, "2": 0.536, "3": 0.533, "4": 0.512, "5": 0.531, "6": 0.537}, "thermal_diffusivity_at_300_k_mm2_per_s": 0.287, "by_temperature_w_per_m_k": {"100 K": 0.326, "150 K": 0.411, "200 K": 0.466, "250 K": 0.504, "300 K": 0.53, "400 K": 0.561, "500 K": 0.579, "600 K": 0.589}, "notes_on_the_results": {"cautions": ["In cell 4, halving or doubling the Gaussian changes the value at 100 K by 11%."]}}, "minimum_thermal_conductivity": {"method": "Cahill and Pohl's formula, for comparison, with the speeds of sound from Voigt's averages of VASP's r²SCAN+rVV10 elastic constants. For those a learned potential proposed how the ions follow a strain.", "known_error": "For 17 films, the value at 300 K was a median 0.75 of the measured one, and 0.55 to 1.5 for eight in ten. It told them apart no better than one constant does.", "longitudinal_and_transverse_speeds_km_per_s": [6.68, 3.67], "at_300_k_w_per_m_k": 1.1, "at_high_temperature_w_per_m_k": 1.4}, "thermodynamics": {"method": "Our harmonic sums over the same r²SCAN+rVV10 modes of our DFT code, at constant volume.", "known_error": "They weren't checked against measurements. They leave out anharmonicity, expansion, the glass transition and the configurational entropy.", "heat_capacity_j_per_g_k": {"100 K": 0.331, "150 K": 0.513, "200 K": 0.673, "250 K": 0.802, "300 K": 0.901, "400 K": 1.04, "500 K": 1.12, "600 K": 1.19}, "vibrational_entropy_at_300_k_j_per_k_and_mole_of_atoms": 14.5, "zero_point_energy_mev_per_atom": 124.0}, "vibrations": {"method": "Our sums over the same harmonic r²SCAN+rVV10 modes and Allen–Feldman diffusivities of our DFT code, with the cells pooled. A participation ratio is 1 where all atoms share a mode's energy equally.", "known_error": "They weren't checked against measurements. In four cells of various glasses, VASP's wavenumbers agreed within about 5 cm⁻¹ (root mean square). So small a cell describes the lowest band poorly, and overstates a localised mode's participation ratio.", "columns": ["per cent of the modes", "their mean diffusivity in mm²/s", "per cent of the conductivity at 300 K", "their mean participation ratio at Γ", "per cent of the infrared intensity at Γ, by the Born charges of cells 1, 2, 5 and 6"], "by_wavenumber_per_cm": {"0 to 200": [22.4, 0.544, 68.2, 0.34, 1.5], "200 to 400": [15.7, 0.209, 16.0, 0.24, 2.2], "400 to 600": [27.9, 0.118, 12.3, 0.25, 12.6], "600 to 800": [14.7, 0.087, 3.3, 0.09, 35.2], "800 to 1000": [5.2, 0.014, 0.1, 0.04, 11.6], "1000 to 1200": [0.2, 0.0, 0.0, 0.01, 0.3], "1400 to 1600": [0.1, 0.075, 0.0, 0.01, 5.0], "1600 to 1800": [0.1, 0.019, 0.0, 0.01, 3.7], "1800 to 2000": [0.1, 0.013, 0.0, 0.01, 2.6], "2000 to 2200": [7.7, 0.005, 0.0, 0.01, 18.3], "2200 to 2400": [6.0, 0.005, 0.0, 0.02, 7.1]}}, "dielectric_response": {"method": "Perturbation theory in r²SCAN+rVV10 by our DFT code, on a shifted 2×2×2 mesh, with the ions' part from the harmonic modes at Γ. One soft mode can dominate that part in a cell, so these are medians over cells 1, 2, 5 and 6.", "known_error": "These weren't checked against measurements, and defect levels in a quenched cell's gap can inflate them. In 16 cells the electronic constant was a median 7% above that of a method in VASP, and the static one 11%.", "electronic_dielectric_constant": 9.98, "static_dielectric_constant": 11.9, "mean_born_charges_e": {"H": -0.6, "Si": 0.44}}, "run_times": ["r²SCAN+rVV10 relaxation, perturbation theory with a field and Allen–Feldman sums in our DFT code, 4 runs (142 to 143 atoms): 1,810 to 2,328 s each on 16 vCPUs (AMD EPYC).", "r²SCAN+rVV10 relaxation, perturbation theory and Allen–Feldman sums in our DFT code, 2 runs (143 atoms): 1,350 to 1,831 s each on 16 vCPUs (AMD EPYC)."]}